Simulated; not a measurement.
{"formula": "ScAsTe", "space_group": "Pnma", "property": "spin–orbit splittings at the band edges", "method": {"name": "r²SCAN with spin–orbit coupling", "program": "dft", "known_error": "In our tests on 11 semiconductors with no atom heavier than tellurium, r²SCAN's split-off energies were typically 5% under the measured ones (in Carrier and Wei, arXiv:cond-mat/0403409), while its gaps are usually too narrow, and its spin splittings have had only one test against measurement (Sakano et al., arXiv:1205.3005)."}, "notes": ["The bands, and so the gap, were made self-consistent with spin–orbit coupling, with no atom moved.", "The crystal has an inversion, which with time reversal keeps every level twofold, so no band's spins are split.", "Coordinates of k are in the reciprocal axes of the conventional cell."], "caution": "The crystal's structure or ground state is in some doubt; see the notes after the results.", "values": {"r²SCAN_gap_without_the_coupling_eV": 0.3, "r²SCAN_gap_with_the_coupling_eV": 0.27, "valence_top_at": "near k = (0.31, 0, 0)", "conduction_bottom_at": "zone-boundary point k = (0.5, 0, 0.5)", "valence_spin_splitting_meV": 0, "valence_spin_splitting_coefficient_α_eV_Å": 0, "conduction_spin_splitting_meV": 0, "conduction_spin_splitting_coefficient_α_eV_Å": 0}, "structure": {"cell": {"a": 7.244, "b": 3.924, "c": 9.496}, "sites": [["Sc", "4c", 0.2366, 0.25, 0.1586], ["As", "4c", 0.1012, 0.25, 0.4589], ["Te", "4c", 0.0787, 0.25, 0.8505]], "relaxed_in": "r²SCAN", "starting_structure": "a calculated one from the Alexandria database"}, "ground_state": {"method": "r²SCAN", "program": "dft", "energy_above_hull_meV_per_atom": 53, "magnetic_order": "none"}, "notes_on_the_results": {"notes": ["Without the coupling, neither edge is a threefold level that lies clear of the other bands, so no split-off energy is given.", "The remaining notes are on the crystal's structure and ground state.", "In r²SCAN, a gap as narrow as this crystal's is often half the real one, or less."]}, "run_times": {"this_property": ["r²SCAN+SOC single point with band energies (12 atoms, 60 k-points, with a search for the band edges over many further k-points): 22 s on 16 vCPUs (AMD EPYC)."]}}